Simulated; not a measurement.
{"formula": "CsCF5", "space_group": "Amm2", "property": "relaxed structure and formation energy", "method": {"name": "r²SCAN", "program": "dft", "known_error": "On oxides and halides in our tests, it missed measured formation enthalpies by 0.07 eV per atom and volumes by 1% on average. Its competing phases and elements may have used any of our builds. Put on one zero, their energies agreed within 0.13 meV per atom in nine of ten, but about one magnetic run in fifty ended in another state."}, "notes": ["A learned potential took the relaxation's first steps, and DFT finished it. No distortion of lower symmetry was looked for, except any that an order of spins or orbitals brings, so the crystal may be unstable against one.", "The hull is built from a list of measured and predicted phases of these elements, in the same method. Most of those were relaxed by a learned potential and then loosely by DFT, which in a few left the potential's cell as it was.", "A label such as F1 counts that element's sites, in the structure's order.", "The formation energy is relative to bcc Cs, graphite and F₂ molecules.", "Our list of phases has no other structure of this formula, so none was compared.", "The gap of a halide in r²SCAN is typically 25 to 35% too narrow, by our tests."], "structure": {"cell": {"a": 6.349, "b": 5.12, "c": 7.878}, "sites": [["Cs", "2a", 0, 0, 0], ["C", "2b", 0.5, 0, 0.4472], ["F", "2a", 0, 0, 0.6481], ["F", "4c", 0.3301, 0, 0.3497], ["F", "4e", 0.5, 0.2115, 0.5438]], "relaxed_in": "r²SCAN", "before_relaxation": {"source": "a calculated one from the Alexandria database", "space_group": "Amm2", "cell": {"a": 6.948, "b": 5.079, "c": 8.057}, "sites": [["Cs", "2a", 0, 0, 0], ["C", "2b", 0.5, 0, 0.4404], ["F", "2a", 0, 0, 0.6535], ["F", "4c", 0.3421, 0, 0.344], ["F", "4e", 0.5, 0.2162, 0.5364]]}}, "values": {"formation_energy_eV_per_atom": -2.198, "energy_above_hull_meV_per_atom": 51, "cohesive_energy_eV_per_atom": 4.01, "band_gap_eV": 5.13, "gap_is_direct": false, "least_direct_gap_eV": 5.54, "density_g_per_cm3": 3.11, "volume_Å3_per_atom": 18.29, "magnetic_order": "none", "dimensions_of_bonding": 3, "is_polar": true, "nearest_neighbours_Å": {"C–F": 1.32, "Cs–F": 2.77}, "neighbours": {"Cs": "13 F (3 at 2.77 to 2.81 and 10 at 3.46 to 3.52 Å)", "C": "4 F at 1.32 Å", "F1": "3 Cs (1 at 2.77 and 2 at 2.81 Å)", "F2": "1 C at 1.32 Å and 3 Cs (1 at 3.46 and 2 at 3.51 Å)", "F3": "1 C at 1.32 Å and 2 Cs at 3.52 Å"}, "lowest_mixture_of_other_formulas": [{"formula": "CF4", "space_group": "C2/c", "share_of_atoms": 0.714, "formation_energy_eV_per_atom": -2.006, "structure_is_from": "the Materials Project"}, {"formula": "CsF", "space_group": "Fm-3m", "share_of_atoms": 0.286, "formation_energy_eV_per_atom": -2.856, "structure_is_from": "the Materials Project"}], "energy_above_that_mixture_meV_per_atom": 51}, "notes_on_the_results": {"notes": ["No moments survive from a start with parallel spins.", "The band gap is indirect, from a point near k = (0.5, 0.23, 1) to Γ. The least direct gap lies at Γ. Here k is in the reciprocal axes of the conventional cell."]}, "run_times": {"relaxation_and_ground_state": ["The learned potential PET-MAD, first guess at the structure, which DFT may not use (7 atoms): 16 s on 4 vCPUs (Intel Xeon).", "r²SCAN single point (7 atoms, 96 k-points, spin-polarised): 10 s on 4 vCPUs (Intel Xeon).", "r²SCAN relaxation, 2 runs (7 atoms): 12 s (96 k-points, 7 steps) and 13 s (72 k-points, 2 steps) on 4 vCPUs (Intel Xeon).", "r²SCAN relaxation (7 atoms, 320 k-points, 2 steps): 12 s on 16 vCPUs (Intel Xeon).", "r²SCAN single point with band energies, 2 runs (7 atoms, 72 k-points): 8 s (bands at 11 k-points) and 15 s (bands at 92 k-points) on 4 vCPUs (Intel Xeon).", "Together these used 8.1 vCPU-minutes."]}}